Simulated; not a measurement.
{"formula": "MoNiSi", "space_group": "Pnma", "property": "optical response and colour of a metal", "method": {"name": "r²SCAN", "program": "dft", "known_error": "In our tests on 21 metals, its reflectance near 633 nm missed the measured one by 4 percentage points in the median, but by 19 to 28 in copper, TiN and AuAl₂, and in an earlier test by 38 in VN."}, "notes": ["The spectrum is that of independent particles, without local fields or spin–orbit coupling. The free electrons' damping isn't calculated, but taken as 0.1 eV. The transitions between bands are smeared by 0.1 eV, and their lifetimes, which would smooth peaks and dips, are left out.", "A reflectance is a flat surface's at normal incidence, and the colour is that of its mirror reflection in daylight. They and ε are means over polarisations. The film is free-standing and has that mean ε, and the sunlight is AM1.5G. The sphere is far smaller than the wavelength, and a value for a range is a mean over photon energy.", "The lowest plasmon is taken as the first energy at which ε₁ rises through zero with an ε₂ under 2, or under 5 if that zero is sharp. The strongest peak of energy loss can lie far higher. Over 8 eV ε₁ often grazes zero, so the plasmon can be many eV wide, and another zero could have counted. Its energy hasn't been tested against measurement."], "structure": {"cell": {"a": 6.008, "b": 3.581, "c": 7.001}, "sites": [["Mo", "4c", 0.0214, 0.25, 0.17], ["Ni", "4c", 0.1512, 0.25, 0.5658], ["Si", "4c", 0.2779, 0.25, 0.8776]], "relaxed_in": "r²SCAN", "starting_structure": "a calculated one from the Open Quantum Materials Database"}, "values": {"unscreened_plasma_energy_of_free_electrons_eV": 2.17, "least_unscreened_plasma_energy_over_polarisations_eV": 1.66, "polarisation_of_plasmon_and_onset": "along c", "lowest_plasmon_eV": 22.55, "interband_onset_eV": null, "reflectance_percent": {"450 nm": 49, "550 nm": 54, "633 nm": 54, "650 nm": 55}, "permittivity_at_633_nm": {"ε1": 4.1, "ε2": 24}, "interband_ε2": {"0.5 eV": 73, "0.75 eV": 54, "1 eV": 34, "1.25 eV": 26, "1.5 eV": 25, "2 eV": 23, "3 eV": 15, "5 eV": 11}, "colour_CIELAB": {"L*": 78, "a*": -1, "b*": 4, "C*": 4}, "sunlight_absorbed_by_an_opaque_piece_percent": 45, "daylight_through_a_10_nm_film_percent": 21, "width_of_hyperbolic_range_eV": 0.0, "absorption_of_a_small_sphere_in_water_um2_per_um3": {"400 to 700 nm": 13, "700 to 1350 nm": 4.6}, "mean_interband_ε2_from_800_to_2500_nm": 40}, "ground_state": {"method": "r²SCAN", "program": "dft", "energy_above_hull_meV_per_atom": 29, "magnetic_order": "none"}, "notes_on_the_results": {"notes": ["The free electrons' plasma energy is 2.17 eV (2.3 along a, 1.7 along b and 2.4 along c). The plasmon is given for light polarised along c, where the crystal conducts best. That polarisation's ε₁ first rises through zero at 0.99 eV, but with an ε₂ of 33 that is too damped to count as a plasmon. The lowest zero that is sharp, or has little loss, is the plasmon at 22.55 eV.", "For light polarised along c, the ε₂ of the transitions between bands is already over 1 at 0.3 eV, the lowest energy that is looked at, so no onset is given. A clear window, in which it stays under 1 just above the plasmon, is looked for only where the plasmon lies under 5 eV.", "At 633 nm, depending on the polarisation, it reflects 56% along a, 51% along b and 56% along c, a contrast of 5 points.", "The absorption of a small sphere of it in water has no strong, clear peak between 0.5 and 5 eV, but rises to 44 μm² per μm³ by 5 eV. The sphere's plasmon needs ε₁ near −3.5 and a small ε₂.", "From 6.00 eV to 7.35 eV, ε₁ is negative for one polarisation and positive for another, and that is the widest of several such stretches. But to count as hyperbolic it has to be larger in size than ε₂ in both, and no such range is 0.05 eV wide. Within that stretch it comes nearest at 6.36 eV, where ε is 0.70 + 7.8i along a, −1.6 + 8.5i along b and 1.6 + 7.6i along c.", "The remaining notes are on the crystal's structure and ground state.", "The crystal lies 29 meV per atom above another structure of this formula, one from our own calculations in space group Cmcm."]}, "run_times": {"this_property": ["r²SCAN single point with independent-particle optics (12 atoms, 360 k-points, 90-point k-mesh for the optics, 162 bands, k·p interpolation between the k-points): 2.6 min on 4 vCPUs (Intel Xeon)."]}}